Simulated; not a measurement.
{"formula": "BaIn2As2", "space_group": "R-3m", "property": "plasma frequency and Fermi velocity", "method": {"name": "r²SCAN+rVV10", "program": "The DFT code and BoltzTraP2 26.3.1", "known_error": "In our tests on 28 metals, its plasma frequencies missed the measured ones by 13% in the median and were mostly too high, most of all in the magnets Fe and FeSn, at 1.7 and 2.6 times the measured."}, "caution": "Some of these results are doubtful; see the notes after them.", "structure": {"cell": {"a": 4.31, "c": 27.83}, "sites": [["Ba", "3a", 0, 0, 0], ["In", "6c", 0, 0, 0.4501], ["As", "6c", 0, 0, 0.2568]], "relaxed_in": "r²SCAN+rVV10", "starting_structure": "a calculated one from the Alexandria database"}, "values": {"plasma_frequency_eV": null, "rms_fermi_velocity_1e5_m_per_s": null, "resistivity_times_mean_free_path_1e-16_ohm_m2": null}, "ground_state": {"method": "r²SCAN+rVV10", "program": "dft", "energy_above_hull_meV_per_atom": 6, "magnetic_order": "none"}, "notes_on_the_results": {"notes": ["The sums over the Fermi surface are at 300 K, without spin–orbit coupling. The plasma frequency is Drude's, unscreened. All electrons are taken to have one mean free path λ, which isn't calculated. Correlations that make electrons heavier are left out. The figures below failed a check, so they are only a guide, and aren't given as values.", "The plasma frequency is 0.15 eV in the ab plane and 0.34 along c, with a root mean square of 0.23. The root-mean-square velocity is 5.71 × 10⁵ m/s. On their own k-mesh, these sums have 0.002 states per eV and atom at the Fermi level.", "The resistivity times λ is 13000 × 10⁻¹⁶ Ω m² in the ab plane and 2800 along c, with a harmonic mean of 5800. A product of over 999 isn't given as a value, since it is only rough, and the k-mesh's noise can make it far too low.", "With under 0.02 states per eV and atom at the Fermi level the sums are unsure, since the k-meshes may miss or misjudge such small pockets of carriers. The valence and conduction bands overlap by next to nothing, if at all, so the number of carriers depends strongly on the temperature.", "These figures aren't settled: between the two densest k-meshes that were used, the lowest, the middle and the highest plasma frequency differ by 0.06, 0.06 and 0.15 eV, and their root mean square by 42%.", "A check of the slopes at some points suggests that the interpolation makes the plasma frequency about 6% too low.", "The remaining notes are on the crystal's structure and ground state.", "The crystal lies 6 meV per atom above another structure of this formula, one built by analogy with a form of BaIn₂P₂, in space group P2_1/m.", "The ground state's bands, in r²SCAN+rVV10, touch or overlap only slightly, and that functional can close a real gap."]}, "run_times": {"this_property": ["r²SCAN+rVV10 single point with band energies, 2 runs (5 atoms, 196 k-points): 10 s (bands at 66 k-points) and 13 s (bands at 144 k-points) on 4 vCPUs (AMD EPYC).", "r²SCAN+rVV10 single point with band energies, 11 runs (5 atoms, 196 k-points): from 7 s (bands at 320 k-points) to 37 s (bands at 3,000 k-points) on 16 vCPUs (AMD EPYC), summing to 2.9 min.", "BoltzTraP2, band interpolation and Boltzmann transport, 5 runs (5 atoms, 2 bands): from 3 s (66 irreducible k-points) to 56 s (3,000 irreducible k-points) on 4 vCPUs (AMD EPYC), summing to 72 s.", "BoltzTraP2, band interpolation and Boltzmann transport (5 atoms, 2 bands, 8,636 irreducible k-points): 5.1 min on 32 vCPUs (AMD EPYC).", "Together these used 3.6 vCPU-hours."]}}